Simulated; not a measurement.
{"formula": "Hf3V2Ge3", "space_group": "P6_3/mcm", "property": "relaxed structure and formation energy", "method": {"name": "r²SCAN", "program": "dft", "known_error": "On magnetic metals in our tests, it missed measured formation enthalpies by 0.08 eV per atom and volumes by 2% on average. Its competing phases and elements may have used any of our builds. Put on one zero, their energies agreed within 0.13 meV per atom in nine of ten, but about one magnetic run in fifty ended in another state."}, "notes": ["A learned potential took the relaxation's first steps, and DFT finished it. No distortion of lower symmetry was looked for, except any that an order of spins or orbitals brings, so the crystal may be unstable against one.", "The values with spin–orbit coupling rest on a further run, with no atom moved and the spins started along c. All the others leave it out.", "The hull is built from a list of measured and predicted phases of these elements, in the same method. Most of those were relaxed by a learned potential and then loosely by DFT, which in a few left the potential's cell as it was.", "In our tests the cohesive energies of 22 transition metals missed by 0.4 eV per atom on average, and a compound carries its elements' errors in proportion.", "The states at the Fermi level are averaged over about 0.1 eV.", "The formation energy is relative to hcp Hf, bcc V and diamond Ge.", "Our list of phases has no other structure of this formula, so none was compared."], "caution": "Some of these results are doubtful; see the notes after them.", "values": {"formation_energy_eV_per_atom": -0.695, "energy_above_hull_meV_per_atom": 6, "cohesive_energy_eV_per_atom": 5.7, "band_gap_eV": 0.0, "states_at_fermi_level_per_eV_per_atom": 0.38, "unenhanced_sommerfeld_coefficient_mJ_per_K2_per_mol_of_atoms": 0.9, "density_g_per_cm3": 10.52, "volume_Å3_per_atom": 16.88, "magnetic_order": "antiferromagnetic", "kind_of_order_is_decided_in_this_method": true, "net_moment_μB_per_formula_unit": 0.0, "formation_energy_with_spin_orbit_eV_per_atom": -0.696, "band_gap_with_spin_orbit_eV": 0.0, "states_at_fermi_level_with_spin_orbit_per_eV_per_atom": 0.38, "dimensions_of_bonding": 3, "is_polar": false, "nearest_neighbours_Å": {"V–V": 2.62, "Hf–Ge": 2.68}, "neighbours": {"Hf": "5 Ge (2 at 2.68, 1 at 2.72 and 2 at 2.85 Å), 4 V at 3.22 Å and 6 Hf (4 at 3.25 and 2 at 3.35 Å)", "V": "2 V at 2.62 Å, 6 Ge at 2.70 Å and 6 Hf at 3.22 Å", "Ge": "5 Hf (2 at 2.68, 1 at 2.72 and 2 at 2.85 Å), 4 V at 2.70 Å and 2 Ge at 3.07 Å"}, "lowest_mixture_of_other_formulas": [{"formula": "HfVGe", "space_group": "P4/nmm", "share_of_atoms": 0.625, "formation_energy_eV_per_atom": -0.695, "structure_is_from": "the Materials Project"}, {"formula": "Hf5Ge4", "space_group": "Pnma", "share_of_atoms": 0.25, "formation_energy_eV_per_atom": -0.763, "structure_is_from": "the Materials Project"}, {"formula": "Hf2V3Ge4", "space_group": "P2_1/c", "share_of_atoms": 0.125, "formation_energy_eV_per_atom": -0.607, "structure_is_from": "Alexandria"}], "energy_above_that_mixture_meV_per_atom": 6}, "structure": {"cell": {"a": 7.718, "c": 5.236}, "sites": [["Hf", "6g", 0.2504, 0, 0.25], ["V", "4d", "1/3", "2/3", 0], ["Ge", "6g", 0.6034, 0, 0.25]], "relaxed_in": "r²SCAN", "before_relaxation": {"source": "a calculated one from the Alexandria database", "space_group": "P6_3/mcm", "cell": {"a": 7.735, "c": 5.217}, "sites": [["Hf", "6g", 0.2501, 0, 0.25], ["V", "4d", "1/3", "2/3", 0], ["Ge", "6g", 0.6011, 0, 0.25]]}}, "notes_on_the_results": {"notes": ["The relaxed crystal is itself among the listed phases, one from Alexandria.", "Only some starts reach its moments, and DFT often gives such a metal moments that the real one lacks, so this one's may not be real."]}, "run_times": {"relaxation_and_ground_state": ["The learned potential PET-OMat, first guess at the structure, which DFT may not use (16 atoms): 6 s on 4 vCPUs (AMD EPYC).", "r²SCAN single point, 22 runs: from 9 s (16 atoms, 200 k-points, light settings) to 5.0 min (32 atoms, 100 k-points, spin-polarised, light settings) on 4 vCPUs, summing to 35 min.", "r²SCAN single point (16 atoms, 175 k-points, spin-polarised, light settings): 27 s on 16 vCPUs (Intel Xeon).", "r²SCAN relaxation, 3 runs (16 atoms, 175 k-points, spin-polarised, 6 steps): 58 s to 2.0 min each on 4 vCPUs (Intel Xeon), summing to 4.3 min.", "r²SCAN relaxation, 2 runs (16 atoms, 175 k-points, spin-polarised): 24 s (5 steps) and 46 s (6 steps) on 16 vCPUs (Intel Xeon).", "r²SCAN single point with band energies (16 atoms, 490 k-points, bands at 144 k-points, spin-polarised): 44 s on 16 vCPUs (AMD EPYC).", "r²SCAN single point with density of states (16 atoms, 96 k-points, 768-point k-mesh for the density of states, spin-polarised): 80 s on 4 vCPUs (Intel Xeon 6975P-C).", "r²SCAN+SOC single point with density of states (16 atoms, 96 k-points, 768-point k-mesh for the density of states): 87 s on 16 vCPUs (AMD EPYC).", "Together these used 3.8 vCPU-hours."]}}